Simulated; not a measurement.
{"formula": "SrTiIrO6", "space_group": "P312", "property": "band gap and magnetic moments under pressure", "method": {"name": "r²SCAN, from cells of slightly less and more volume with the shape and atoms relaxed, at 0 K", "program": "dft", "known_error": "In our tests of r²SCAN on nine mostly stiff crystals without moments, the gap's dE/d ln V was on average 1.0 eV from the measured one and its dE/dP 7 meV per GPa, though a soft crystal's error per GPa can be many times that, and those tests say nothing of a magnet's slopes."}, "notes": ["The slopes leave out spin–orbit coupling, which can change them.", "The remaining notes are on the crystal's structure and ground state.", "With spin–orbit coupling a gap in r²SCAN is usually too narrow, so it needn't be nearer the real one than the gap without.", "The magnetic orders were compared without spin–orbit coupling, which is strong on Ir, and can change which is lowest.", "r²SCAN can choose the wrong magnetic order, or give one to a crystal that really has none."], "caution": "Some of these results are doubtful; see the notes after them.", "values": {"gap_slope_with_pressure_meV_per_GPa": -1.0, "gap_slope_with_log_volume_eV": 0.1, "least_direct_gap_slope_with_log_volume_eV": 0.06, "log_moment_slope_with_log_volume": 0.06, "hydrostatic_bulk_modulus_GPa": 96.2}, "structure": {"cell": {"a": 5.158, "c": 5.371}, "sites": [["Sr", "1a", 0, 0, 0], ["Ti", "1d", "1/3", "2/3", 0.5], ["Ir", "1f", "2/3", "1/3", 0.5], ["O", "6l", 0.3787, 0.0051, 0.6996]], "relaxed_in": "r²SCAN", "starting_structure": "a calculated one from the Alexandria database"}, "ground_state": {"method": "r²SCAN", "program": "dft", "energy_above_hull_meV_per_atom": 39, "band_gap_eV": 0.91, "band_gap_with_spin_orbit_eV": 0.68, "magnetic_order": "antiferromagnetic", "kind_of_order_is_decided_in_this_method": false}, "notes_on_the_results": {"notes": ["With 2% less and more volume (steps of 0.02 in ln V), and the shape and atoms relaxed, in the same magnetic order, the pressure changes by +2.00 and −1.84 GPa, which is a bulk modulus of 96.2 GPa. Each 1% of volume changes a by 0.17% and c by 0.67%.", "The r²SCAN gap changes by −3 meV when squeezed and by +1 meV when stretched, so dE/d ln V is 0.10 eV and dE/dP is −1.0 meV per GPa. The two sides differ, so that slope is rough.", "The least direct gap changes by −2 meV when squeezed and by +1 meV when stretched, so its dE/d ln V is 0.06 eV and its dE/dP is −0.6 meV per GPa.", "The integral of the spin density's size, which is 0.32 μB per atom, changes by −0.12% when squeezed and by +0.11% when stretched, so d ln m/d ln V is 0.06.", "A slope of under 1 eV in the volume is within the method's error, so even its sign is unsure.", "The remaining notes are on the crystal's structure and ground state.", "The magnetic order is undecided, since the states that were compared may fill their orbitals differently.", "Without a U, the gap in r²SCAN of a compound with moments on an open d shell can be several times too narrow."]}, "run_times": {"this_property": ["r²SCAN relaxation in a fixed cell, 7 runs (18 atoms, 175 k-points, spin-polarised): from 21 s (1 step) to 57 s (6 steps) on 16 vCPUs (AMD EPYC), summing to 4.5 min.", "r²SCAN single point with band energies, 3 runs (18 atoms, 175 k-points, spin-polarised): from 23 s (bands at 42 k-points) to 30 s (bands at 61 k-points) on 16 vCPUs (AMD EPYC), summing to 77 s.", "Together these used 92 vCPU-minutes."]}}